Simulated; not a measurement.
{"formula": "MgAl2O4", "space_group": "Fd-3m", "property": "the optical frequencies, with the atoms that move in each", "method": {"name": "lattice dynamics at Γ, starting from the crystal as relaxed in r²SCAN+rVV10", "program": "our DFT code", "run_in": "r²SCAN+rVV10", "as_run": ["Our DFT code calculated the vibrations at Γ from displacements in r²SCAN+rVV10, for the relaxed crystal."], "in_general": "The harmonic frequencies at the zone centre of the primitive cell are calculated in the ground state's own method and magnetic order, for a metal or an insulator. They leave out the longitudinal shift, anharmonicity and the rest of the zone, so they can't show that a crystal is stable. Against 15 or more crystals' measurements, r²SCAN's and HSE06's highest frequency was typically 2 or 3% off, more if soft. Our DFT code gives the force constants, or VASP the forces on displaced atoms, from which our own scripts take them. The scripts impose the crystal's symmetry and the acoustic sum rule, and find the modes."}, "notes": ["Our DFT code calculated the vibrations at Γ from displacements in r²SCAN+rVV10, for the relaxed crystal."], "structure": {"origin_choice": 2, "cell": {"a": 8.07}, "sites": [["Mg", "8a", 0.125, 0.125, 0.125], ["Al", "16d", 0.5, 0.5, 0.5], ["O", "32e", 0.2635, 0.2635, 0.2635]], "relaxed_in": "r²SCAN+rVV10", "starting_structure": "a measured one from the Crystallography Open Database"}, "values": {"lowest_optical_vibration_at_Γ_in_cm⁻¹": 265, "highest_vibration_at_Γ_without_the_longitudinal_shift_in_cm⁻¹": 773}, "notes_on_the_results": {"notes": ["Optical vibrations at Γ in cm⁻¹, each with the element that has the largest share of its kinetic energy: 265 (×3, 79% Al), 310 (×3, 51% Mg), 316 (×3, 70% Mg), 348 (×3, 100% O), 399 (×2, 100% Al), 412 (×2, 100% O), 464 (×3, 79% O), 483 (×3, 52% Al), 564 (×3, 77% O), 586 (×3, 47% Al), 606 (×2, 100% O), 666 (99% Al), 675 (×3, 94% O), 681 (×3, 62% O), 757 (99% O), 773 (100% O). In a polar crystal these are the transverse frequencies.", "Each element's frequency in cm⁻¹, if one of its atoms moved in every primitive cell, all in step, with the other atoms held, as a root mean square over sites and directions: Mg 407, Al 456 and O 531. The root mean square of all the frequencies at Γ, with the three acoustic ones as zero, is 494 cm⁻¹."]}, "run_times": {"this_calculation": ["Our DFT code, r²SCAN+rVV10 finite-difference Γ-point phonons with their ground state (14 atoms, 4×4×4 k-mesh): 79 s on 16 vCPUs (Intel Xeon)."]}}